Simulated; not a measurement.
{"material": "a (100) superlattice of anatase TiO₂ and GeO₂, with 2 and 2 planes of cations in turn, stress-free", "wanted": "its permittivity, soft modes and gap, as a capacitor's dielectric", "series": ["a (hkl) superlattice of anatase TiO₂ and GeO₂, with 2 and 2 planes of cations in turn, stress-free: the layers' plane changes", "a (100) superlattice of anatase TiO₂ and GeO₂, stress-free: the number of planes of each changes", "a (100) superlattice of anatase TiO₂ and another oxide, with 2 and 2 planes of cations in turn, stress-free: that oxide changes"], "method": "Plane-wave PAW DFT in VASP 6.6.1 (a patched build, r10), at 0 K and without spin, in a neutral periodic cell, Ti₈Ge₈O₃₂. It has a cutoff of 600 eV, mostly the GW potentials, a correction for Pulay stress, and 4 k-points, moved a quarter of a step off Γ. The learned potential PET-MAD searched for distortions from 34 shaken starts, and PBEsol relaxed its lowest minimum. Each functional relaxed the atoms and the lattice itself, and went on downhill wherever a vibration at Γ was unstable, alone or with a strain, whose stiffness was taken from the learned potential. So only distortions with this cell's period were tried. Force constants are by central differences: along all 141 directions in PBEsol, and along the soft and polar ones (17 in r²SCAN+rVV10 and 16 in the LDA) in the others, with PBEsol's between the rest. Optical permittivities and Born charges are by perturbation theory, which VASP doesn't have for meta-GGAs. So each permittivity that is labelled r²SCAN+rVV10 has that functional's structure and forces, but PBEsol's optical part and Born charges on that structure. For fields of 1 MV/cm, the atoms are relaxed at fixed strain under the field's forces on their zero-field Born charges, with the symmetry that the field leaves. Gaps are on a finer mesh through Γ. A hybrid's is for the r²SCAN+rVV10 structure, as PBEsol's gap there plus the hybrid's change from it on a coarse mesh. The dielectric-dependent hybrid is PBE0 with its share of exact exchange set to 1 over PBEsol's mean optical permittivity there. In r²SCAN+rVV10 the force on an atom of Ge has a numerical ripple as it crosses the real-space grid. That was measured by sliding the whole crystal rigidly, at one k-point, and taken off the force constants, though some of it remains in the structure and in the values in a field. ", "definitions": "Permittivities are relative and at fixed strain, for one domain with classical ions at 0 K, and have no part from moving walls, hopping defects or carriers. a, b and c are the conventional axes of the ideal anatase structure, as this cell deforms them. Where it shears them, values along a, b and c are along the three perpendicular directions that lie nearest to them. A mean is a third of the trace. A numerical range is for every force constant being 0.1 eV/Å² stiffer or softer, and a permittivity is given as over a value where a direction that carries a dipole is too flat to resolve. The permittivity between two fields is the change in electric displacement over the change in field, each applied to the relaxed cell. An axis's soft mode is the lowest transverse vibration that gives at least a tenth of the ions' permittivity along it, or else the one that gives most. Where several give about a tenth, a slight change in the forces can change which that is. A negative frequency is an imaginary one. A polar distortion is one that allows a polarisation which the ions on their ideal sites wouldn't, and may be only a dopant's off-centring. Shifts are from the nearest ideal sites, less the anions' mean shift. Their polarisation has no part from the electrons, and includes that of the atoms that move around a dopant or vacancy, which isn't ferroelectricity. Space groups hold within 0.012 Å, and coordinations are Hoppe's effective ones. A cell's framework is the bonds of the cations on Ti's sites, up to 1.3 times each one's mean length. The cell counts as its phase while it keeps most of the ideal framework's bonds, gains few others, and keeps roughly its shape, so it may be tilted, distorted, or rebuilt around a dopant.", "known_errors": ["Against measurements, where the first method is judged by marks that were set beforehand. In these checks alone, a cell with any polar distortion counts as having a 1/ε of 0, since none of the measured crystals is ferroelectric.", "1/ε of rutile, anatase, SnO₂ and GeO₂ at room temperature, in r²SCAN+rVV10, PBEsol and the LDA: 7 values are off by a mean 27%, 31% and 21%, or with signs −23%, −31% and −19% (mark 20%). That misses.", "1/ε of rutile, titanates and BaZrO₃ under 50 K, in r²SCAN+rVV10, PBEsol and the LDA: 6 values are off by a mean 32%, 49% and 31%, or with signs −27%, −49% and −2.7% (mark 20%). That misses.", "1/ε between undoped oxides or their axes, in r²SCAN+rVV10, PBEsol and the LDA: 20 changes are off by 23%, 24% and 26% of their mean size (mark 50%); the sign is right in 20, 20 and 20 of 20 (mark 80%). That passes. Scored again afterwards, with each polar cell's own permittivity: 20 changes are off by 24%, 26% and 26% of their mean size; the sign is right in 20, 19 and 20 of 20.", "SrTiO₃'s permittivity between ±1 MV/cm at room temperature, from a fit that is probably extrapolated, and which of two directions in rutile a field lowers more, in r²SCAN+rVV10, PBEsol and the LDA: 1 value is off by 39%, 54% and 17%, or with signs 39%, 54% and 17% (mark 30%); the sign is right in 1, 1 and 1 of 1 (mark 100%). That misses.", "Undoped oxides' soft modes at room temperature, in r²SCAN+rVV10, PBEsol and the LDA: 11 values are off by a mean 17%, 27% and 15%, or with signs −14%, −27% and −9% (mark 15%). That misses.", "Undoped oxides' lattice constants at room temperature, in r²SCAN+rVV10, PBEsol and the LDA: 12 values are off by a mean 0.2%, 0.3% and 1.2%, or with signs −0.2%, −0.3% and −1.2% (mark 0.5%). That passes.", "Undoped oxides' optical permittivity, which for the first method is PBEsol's on its structure, in r²SCAN+rVV10, PBEsol and the LDA: 7 values are off by a mean 15%, 16% and 15%, or with signs 15%, 16% and 15% (mark 10%). That misses.", "Undoped oxides' gaps, mostly optical ones, in HSE06, the dielectric-dependent hybrid, r²SCAN+rVV10, PBEsol and the LDA: 18 values are off by a mean 8%, 6%, 29%, 42% and 40%, or with signs −2.6%, 3.0%, −29%, −42% and −40% (mark 10%); 11 changes are off by 38%, 20%, 38%, 48% and 43% of their mean size (mark 50%); the sign is right in 10, 11, 10, 9 and 10 of 11 (mark 80%). That passes.", "No superlattice has a check against measurements.", "A ferroelectric cell's permittivity is that of one frozen domain. So a dopant or strain that makes it more polar can lower it here, and yet raise it at room temperature, by bringing the Curie point nearer. No such permittivity has a check against measurements.", "A finer k-mesh moved a soft mode's force constant by up to 0.1 eV/Å² in rutile, anatase and SrTiO₃, which is about 3% of a permittivity of 100, and 30% of one of 1,000. Equivalent axes can differ by as much. Four cases were repeated whole on finer meshes, which moved their gaps by under 1%.", "In the first 63 repeats in Quantum ESPRESSO, with other potentials, PBEsol's 1/ε differed by a median 3%. Soft crystals differed more: KTaO₃'s permittivity was about 330 here and 2,500 there, and BaO's 109 and 75.", "The learned potential slightly favours polar forms. Of the first 135 cells that were searched again from another seed, two ended lower, by 1 and 4 meV per formula unit. "], "static_permittivity_normal_to_the_layers": {"r²SCAN+rVV10": 20.4, "PBEsol": 22.0, "LDA": 20.1}, "static_permittivity_along_a_b_c": {"r²SCAN+rVV10": [20.4, 27.9, 17.7], "PBEsol": [22.0, 30.0, 18.6], "LDA": [20.1, 26.4, 17.5]}, "mean_static_permittivity": {"r²SCAN+rVV10": 22.0, "PBEsol": 23.5, "LDA": 21.3}, "optical_permittivity_along_a_b_c": {"PBEsol on the r²SCAN+rVV10 structure": [5.27, 5.4, 5.24], "PBEsol": [5.27, 5.38, 5.25], "LDA": [5.22, 5.35, 5.21]}, "normal to the layers": {"static_permittivity's_numerical_range": {"r²SCAN+rVV10": [20.3, 20.5], "PBEsol": [21.8, 22.1], "LDA": [19.9, 20.2]}, "permittivity_between_fields_of_±1_MV_per_cm": {"r²SCAN+rVV10": 20.3, "PBEsol": 22.0, "LDA": 20.1}, "polarisation_gained_in_each_field_uC_per_cm2": {"r²SCAN+rVV10": [1.71, 1.71], "PBEsol": [1.86, 1.86], "LDA": [1.69, 1.69]}, "energy_stored_in_each_field_J_per_cm3": {"r²SCAN+rVV10": [0.85, 0.85], "PBEsol": [0.93, 0.93], "LDA": [0.84, 0.84]}}, "soft_mode_along_a_b_c_per_cm": {"r²SCAN+rVV10": [296, 285, 322], "PBEsol": [283, 269, 303], "LDA": [292, 279, 321]}, "its_share_of_the_ions'_permittivity": {"r²SCAN+rVV10": [0.53, 0.53, 0.25], "PBEsol": [0.55, 0.52, 0.24], "LDA": [0.55, 0.36, 0.25]}, "the_cell's_lowest_and_highest_optical_vibration_per_cm": {"PBEsol": [72, 822]}, "gap_eV": {"r²SCAN+rVV10": 3.21, "PBEsol": 2.76, "LDA": 2.81, "HSE06": 4.39, "dielectric-dependent hybrid": 4.55}, "dielectric-dependent_hybrid's_share_of_exact_exchange": 0.189, "space_group": {"r²SCAN+rVV10": "Pmna", "PBEsol": "Pmna", "LDA": "Pmna"}, "a_b_c_A": {"r²SCAN+rVV10": [3.727, 3.764, 9.27], "PBEsol": [3.731, 3.773, 9.322], "LDA": [3.7, 3.739, 9.25]}, "angles_deg": {"r²SCAN+rVV10": [90.0, 90.0, 90.0], "PBEsol": [90.0, 90.0, 90.0], "LDA": [90.0, 90.0, 90.0]}, "volume_per_formula_unit_A3": {"r²SCAN+rVV10": 32.51, "PBEsol": 32.8, "LDA": 31.99}, "mean_polar_shift_of_Ti_along_a_b_c_A": {"r²SCAN+rVV10": [0.0, 0.0, 0.0], "PBEsol": [0.0, 0.0, 0.0], "LDA": [0.0, 0.0, 0.0]}, "what_explains_them_in_r²SCAN+rVV10": {"by_element": {"Ti": {"mean_bond_A": 1.931, "shortest_bond_A": 1.901, "coordination": 6.0, "largest_shift_A": 0.03, "mean_PBEsol_born_charge_along_a_b_c_e": [5.17, 6.36, 5.46]}, "Ge": {"mean_bond_A": 1.902, "shortest_bond_A": 1.88, "coordination": 6.0, "largest_shift_A": 0.03, "mean_PBEsol_born_charge_along_a_b_c_e": [5.05, 4.31, 4.18]}, "O": {"largest_shift_A": 0.05, "mean_PBEsol_born_charge_along_a_b_c_e": [-2.56, -2.67, -2.41]}}, "framework's_bonds": {"ideal": 96, "lost": 0, "new": 0}, "valence_edge": {"over_the_mean_potential_at_the_oxygen_cores_eV": 122.44, "elements'_shares": {"O": 0.98}}, "conduction_edge": {"over_the_mean_potential_at_the_oxygen_cores_eV": 125.64, "elements'_shares": {"Ti": 0.56, "O": 0.25, "Ge": 0.19}}}, "changes": {"from": "anatase TiO₂, stress-free", "1000 over the mean static permittivity": {"r²SCAN+rVV10": 24.4, "PBEsol": 23.3, "LDA": 24.5, "methods_agree_on_the_sign": "yes"}, "the gap, in eV": {"r²SCAN+rVV10": 0.66, "PBEsol": 0.62, "LDA": 0.7, "HSE06": 0.7, "dielectric-dependent hybrid": 1.05, "methods_agree_on_the_sign": "yes"}}, "r²SCAN+rVV10_structure": {"cell_A": [[7.454, 0.0, 0.0], [0.0, 7.527, 0.0], [0.0, 0.0, 9.27]], "fractional_positions": {"Ti": "0.0033 0.0000 0.0018; 0.2467 0.2500 0.5018; 0.0033 0.2500 0.2482; 0.2467 0.0000 0.7482; 0.0033 0.5000 0.0018; 0.2467 0.7500 0.5018; 0.0033 0.7500 0.2482; 0.2467 0.5000 0.7482", "Ge": "0.5032 0.0000 0.0009; 0.7468 0.2500 0.5009; 0.5032 0.2500 0.2491; 0.7468 0.0000 0.7491; 0.5032 0.5000 0.0009; 0.7468 0.7500 0.5009; 0.5032 0.7500 0.2491; 0.7468 0.5000 0.7491", "O": "0.9979 0.0000 0.2103; 0.2521 0.2500 0.7103; 0.9965 0.2500 0.4626; 0.2535 0.0000 0.9626; 0.2521 0.0000 0.5397; 0.9979 0.2500 0.0397; 0.2535 0.2500 0.2874; 0.9965 0.0000 0.7874; 0.9979 0.5000 0.2103; 0.2521 0.7500 0.7103; 0.9965 0.7500 0.4626; 0.2535 0.5000 0.9626; 0.2521 0.5000 0.5397; 0.9979 0.7500 0.0397; 0.2535 0.7500 0.2874; 0.9965 0.5000 0.7874; 0.5032 0.0000 0.2049; 0.7468 0.2500 0.7049; 0.5015 0.2500 0.4541; 0.7485 0.0000 0.9541; 0.7468 0.0000 0.5451; 0.5032 0.2500 0.0451; 0.7485 0.2500 0.2959; 0.5015 0.0000 0.7959; 0.5032 0.5000 0.2049; 0.7468 0.7500 0.7049; 0.5015 0.7500 0.4541; 0.7485 0.5000 0.9541; 0.7468 0.5000 0.5451; 0.5032 0.7500 0.0451; 0.7485 0.7500 0.2959; 0.5015 0.5000 0.7959"}}, "run_times": ["a search with the learned potential PET-MAD, 3 runs (24 to 48 atoms): 45 to 141 s each on 16 vCPUs (AMD EPYC).", "PBEsol relaxation in VASP, 2 runs (48 atoms): 335 to 385 s each on 32 vCPUs (AMD EPYC, Intel Xeon).", "PBEsol forces on displaced atoms in VASP, 2 runs (48 atoms): 1,173 to 1,668 s each on 32 vCPUs (AMD EPYC).", "r²SCAN+rVV10 relaxation in VASP (48 atoms): 1,448 s on 32 vCPUs (AMD EPYC).", "PBEsol permittivity and Born charges by perturbation theory in VASP, 2 runs (48 atoms): 1,346 to 2,001 s each on 32 vCPUs (AMD EPYC).", "r²SCAN+rVV10 forces on displaced atoms in VASP, 3 runs (48 atoms): 706 to 2,791 s each on 32 vCPUs (AMD EPYC, Intel Xeon).", "r²SCAN+rVV10 forces on a crystal that slides across the grid in VASP, 5 runs (24 to 48 atoms): 154 to 1,248 s each on 16 vCPUs (Intel Xeon).", "r²SCAN+rVV10 relaxation under constant forces in VASP (48 atoms): 1,061 s on 32 vCPUs (Intel Xeon).", "r²SCAN+rVV10 levels on a fine mesh in VASP (48 atoms): 982 s on 32 vCPUs (AMD EPYC).", "PBEsol relaxation under constant forces in VASP (48 atoms): 273 s on 32 vCPUs (AMD EPYC).", "PBEsol levels on a fine mesh in VASP, 2 runs (48 atoms): 912 to 1,061 s each on 32 vCPUs (AMD EPYC).", "LDA relaxation in VASP (48 atoms): 500 s on 32 vCPUs (AMD EPYC).", "LDA forces on displaced atoms in VASP (48 atoms): 598 s on 32 vCPUs (Intel Xeon).", "LDA permittivity and Born charges by perturbation theory in VASP (48 atoms): 5,197 s on 32 vCPUs (AMD EPYC).", "LDA relaxation under constant forces in VASP (48 atoms): 260 s on 32 vCPUs (AMD EPYC).", "LDA levels on a fine mesh in VASP (48 atoms): 686 s on 32 vCPUs (Intel Xeon).", "HSE06 single point in VASP, 3 runs (24 to 48 atoms): 485 to 1,419 s each on 32 vCPUs (AMD EPYC, Intel Xeon).", "dielectric-dependent hybrid single point in VASP (48 atoms): 2,043 s on 32 vCPUs (AMD EPYC).", "PBEsol relaxation in VASP, 4 runs (24 atoms): 164 to 215 s each on 16 vCPUs (AMD EPYC, Intel Xeon).", "PBEsol forces on displaced atoms in VASP, 2 runs (24 atoms): 558 to 584 s each on 16 vCPUs (AMD EPYC).", "r²SCAN+rVV10 relaxation in VASP, 4 runs (24 atoms): 640 to 1,412 s each on 16 vCPUs (AMD EPYC, Intel Xeon).", "PBEsol permittivity and Born charges by perturbation theory in VASP, 2 runs (24 atoms): 895 to 937 s each on 16 vCPUs (AMD EPYC).", "r²SCAN+rVV10 forces on displaced atoms in VASP, 3 runs (24 atoms): 676 to 924 s each on 16 vCPUs (AMD EPYC).", "LDA relaxation in VASP, 2 runs (24 atoms): 190 to 311 s each on 16 vCPUs (AMD EPYC, Intel Xeon).", "LDA forces on displaced atoms in VASP, 2 runs (24 atoms): 302 to 407 s each on 16 vCPUs (AMD EPYC).", "PBEsol levels on a fine mesh in VASP, 2 runs (24 atoms): 126 to 258 s each on 16 vCPUs (AMD EPYC, Intel Xeon)."]}